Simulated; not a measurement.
{"material": "amorphous Al₆₅Si₂₂B₁₃ oxynitride with 5% N", "family": "silicate glasses and oxynitrides", "design": {"base": "Al", "second": "B", "second_percent": 13, "third": "Si", "third_percent": 22, "fourth": null, "fourth_percent": 0, "nitrogen": 5}, "nominal_atomic_percent": {"Al": 25.28, "B": 5.06, "N": 3.06, "O": 58.05, "Si": 8.56}, "method": "One cell of this glass, which learned potentials quenched from the melt and DFT then relaxed. One cell's values scatter about the glass's. Springs kept the hot anions from pairing. So fast a quench leaves more disorder than a real glass has, and the composition may really crystallise or unmix. VASP then calculated the cells in r²SCAN+rVV10 at one k-point, without spin. A cell counts as relaxed if no force is over 0.15 eV/Å. A learned potential proposes how the ions follow a strain or a field, and directions in which it slides are pinned. That can leave one cell's modulus a fifth too high. The moduli are Voigt's averages, an upper bound. Neighbours are counted within 1.32 times the cation's usual distance to its three nearest anions, and their means are over the cations. The mean bond length averages each kind of bond's median. The formation energy is from the elements' crystals and molecules, whose runs had their own cutoff and k-meshes, with no correction. The electrons' responses are plain r²SCAN's. The spectrum is of independent electrons on a finer mesh, with the empty bands raised by HSE06's shift. Tauc's line is fitted where α is 30,000 to 200,000 per cm, and no gap is given where it ends well below the cells' lowest transitions. The index is at 633 nm, from ε∞ in a finite field, with that spectrum's dispersion.", "check_against_measurements": {"summary": "Against measurements on dense films and bulk glasses of oxides and oxynitrides, this method's mean error, and its root-mean-square error in a change, were: density 1% low and 5% (45 cases); Young's modulus 18% low and 21% (29 cases); index 1% high and 3% (34 cases); dielectric constant κ 3% low and 37% (76 cases); Tauc gap 13% low and 23% (31 cases, and 1 with no value). Over amorphous materials of all sorts, they were 1% high and 2% for 50 bond lengths, and 1% high and 13% for 53 coordination numbers. No formation energy or thermal conductivity was compared.", "properties": {"density": {"bar": "met", "least_change_taken_as_resolved": "12%"}, "Young's modulus": {"bar": "missed, with an error in a change of 21% (23% among films), against a bar of 11% and 64% for predicting no change", "least_change_taken_as_resolved": "26%"}, "refractive index": {"bar": "missed, with an error in a change of 4.1% among films, against a bar of 3.5% and 19% for predicting no change", "least_change_taken_as_resolved": "7%"}, "dielectric constant κ": {"bar": "missed, with an error in a change of 37% (45% among films), against a bar of 15% and 90% for predicting no change", "least_change_taken_as_resolved": "45%"}, "Tauc gap": {"bar": "missed, with an error in a change of 23%, against a bar of 9% and 39% for predicting no change", "least_change_taken_as_resolved": "26%"}, "mean bond length": {"bar": "missed, with an error in a change of 2.7% among films, against a bar of 2% and 22% for predicting no change", "least_change_taken_as_resolved": "4%"}, "mean coordination number": {"bar": "missed, with an error in a change of 13% (15% among films), against a bar of 10% and 69% for predicting no change", "least_change_taken_as_resolved": "17%"}}}, "atoms_in_the_cell": {"Al": 26, "B": 5, "N": 3, "O": 60, "Si": 9}, "density_g_per_cm3": 2.653, "youngs_modulus_gpa": 83.462, "mean_coordination": 4.025, "mean_bond_length_angstrom": 1.725, "formation_energy_ev_per_atom": -2.907, "static_dielectric_constant": 6.781, "refractive_index": 1.599, "tauc_gap_ev": 5.969, "bulk_modulus_gpa": 71.522, "shear_modulus_gpa": 31.965, "electronic_dielectric_constant": 2.522, "hse06_gap_between_levels_at_gamma_ev": 5.522, "failures": [], "structure_from_the_learned_potential": {"cubic_cell_side_angstrom": 10.824, "positions_angstrom": {"Al": [[8.963, 4.017, 5.426], [0.201, 6.461, 10.026], [2.831, 9.524, 0.727], [7.07, 6.017, 6.739], [2.516, 2.943, 6.389], [5.27, 4.284, 8.34], [5.497, 0.486, 0.346], [5.402, 9.442, 6.345], [6.451, 6.691, 1.206], [0.707, 8.348, 7.622], [9.108, 6.257, 1.501], [6.926, 4.456, 2.806], [8.531, 8.471, 6.091], [7.067, 10.555, 8.204], [5.983, 3.535, 5.171], [6.918, 7.418, 3.757], [8.686, 4.46, 8.466], [7.827, 9.772, 0.211], [4.099, 4.502, 0.844], [10.403, 8.882, 10.702], [2.907, 1.534, 1.879], [2.7, 4.849, 8.916], [6.734, 3.473, 0.047], [1.52, 0.197, 6.613], [3.789, 5.212, 3.967], [0.517, 2.592, 8.601]], "B": [[0.358, 1.942, 0.395], [6.744, 9.501, 2.269], [1.735, 3.345, 4.374], [2.77, 10.093, 8.953], [9.171, 2.781, 1.615]], "N": [[3.108, 1.149, 6.352], [7.671, 6.173, 2.621], [9.506, 10.273, 0.737]], "O": [[0.229, 1.21, 7.411], [7.557, 3.768, 4.385], [5.284, 1.974, 5.102], [8.541, 5.063, 6.806], [7.289, 7.182, 5.468], [0.959, 1.256, 1.511], [1.919, 7.221, 7.101], [10.249, 4.988, 1.771], [7.908, 3.33, 1.448], [5.966, 4.622, 6.633], [0.894, 9.795, 5.574], [9.865, 3.341, 8.788], [10.771, 10.505, 3.267], [1.909, 3.518, 7.928], [10.159, 4.796, 4.473], [9.392, 8.64, 4.554], [7.0, 4.118, 9.191], [9.022, 2.56, 6.292], [7.782, 6.328, 0.063], [5.812, 2.077, 10.712], [3.069, 9.191, 9.874], [4.805, 6.862, 0.529], [3.783, 0.208, 0.975], [6.969, 8.521, 1.249], [3.57, 6.436, 5.136], [9.882, 2.377, 0.524], [2.964, 3.864, 4.88], [0.481, 8.096, 9.387], [5.306, 7.127, 2.992], [6.608, 10.729, 1.652], [1.107, 2.616, 5.308], [1.327, 3.75, 3.156], [5.897, 4.63, 1.186], [7.139, 9.357, 6.85], [3.371, 5.638, 2.246], [3.372, 3.06, 1.363], [3.796, 5.559, 7.686], [4.52, 8.072, 6.925], [9.434, 0.12, 5.594], [9.473, 6.009, 9.162], [1.071, 1.965, 10.113], [3.179, 1.159, 3.562], [8.491, 0.66, 8.036], [8.59, 8.585, 9.801], [4.648, 10.206, 4.993], [6.576, 10.402, 9.915], [3.135, 8.389, 1.973], [5.356, 4.47, 3.797], [5.45, 0.149, 7.488], [9.848, 8.303, 7.183], [6.874, 9.171, 3.541], [4.571, 2.733, 7.809], [7.11, 6.806, 8.307], [9.711, 2.736, 2.866], [10.275, 7.264, 0.658], [1.063, 9.631, 0.88], [3.386, 0.527, 8.957], [1.823, 9.874, 7.952], [1.499, 5.404, 9.961], [4.18, 4.453, 9.855]], "Si": [[8.201, 7.043, 9.454], [0.013, 10.633, 1.687], [10.343, 9.915, 4.704], [4.115, 0.884, 4.836], [4.206, 1.18, 7.719], [10.564, 4.135, 3.084], [9.436, 1.153, 6.841], [3.433, 6.885, 6.676], [4.059, 7.127, 1.945]]}}, "structure_relaxed_by_dft": {"cubic_cell_side_angstrom": 10.796, "positions_angstrom": {"Al": [[8.945, 4.004, 5.413], [0.204, 6.452, 10.02], [2.816, 9.486, 0.725], [7.041, 5.998, 6.718], [2.58, 2.939, 6.404], [5.243, 4.28, 8.309], [5.469, 0.492, 0.338], [5.399, 9.412, 6.318], [6.427, 6.69, 1.208], [0.703, 8.323, 7.608], [9.084, 6.237, 1.499], [6.911, 4.449, 2.79], [8.512, 8.444, 6.07], [7.048, 10.511, 8.191], [5.968, 3.519, 5.144], [6.912, 7.409, 3.746], [8.662, 4.457, 8.448], [7.799, 9.76, 0.213], [4.077, 4.484, 0.841], [10.363, 8.875, 10.672], [2.888, 1.52, 1.87], [2.69, 4.846, 8.899], [6.706, 3.478, 0.042], [1.51, 0.19, 6.59], [3.779, 5.194, 3.953], [0.516, 2.591, 8.563]], "B": [[0.363, 1.952, 0.382], [6.728, 9.506, 2.285], [1.747, 3.324, 4.391], [2.77, 10.04, 8.93], [9.146, 2.783, 1.606]], "N": [[3.11, 1.117, 6.332], [7.658, 6.163, 2.62], [9.473, 10.275, 0.726]], "O": [[0.223, 1.192, 7.399], [7.543, 3.77, 4.369], [5.278, 1.955, 5.071], [8.518, 5.051, 6.787], [7.263, 7.166, 5.457], [0.958, 1.259, 1.505], [1.902, 7.184, 7.086], [10.232, 4.967, 1.762], [7.88, 3.329, 1.441], [5.943, 4.602, 6.604], [0.905, 9.759, 5.546], [9.837, 3.334, 8.754], [10.735, 10.484, 3.258], [1.897, 3.529, 7.911], [10.154, 4.785, 4.476], [9.383, 8.579, 4.531], [6.973, 4.114, 9.155], [8.986, 2.533, 6.254], [7.759, 6.32, 0.066], [5.792, 2.077, 10.657], [3.068, 9.133, 9.851], [4.792, 6.886, 0.52], [3.765, 0.2, 0.966], [6.963, 8.515, 1.261], [3.561, 6.422, 5.118], [9.86, 2.387, 0.511], [2.985, 3.851, 4.886], [0.474, 8.08, 9.369], [5.302, 7.124, 2.978], [6.569, 10.728, 1.657], [1.135, 2.603, 5.339], [1.342, 3.728, 3.166], [5.871, 4.635, 1.177], [7.127, 9.329, 6.831], [3.364, 5.625, 2.234], [3.36, 3.042, 1.361], [3.797, 5.549, 7.67], [4.507, 8.057, 6.916], [9.398, 0.079, 5.595], [9.453, 5.997, 9.147], [1.08, 1.97, 10.074], [3.156, 1.147, 3.551], [8.468, 0.65, 8.035], [8.56, 8.578, 9.779], [4.644, 10.159, 4.961], [6.534, 10.366, 9.893], [3.1, 8.372, 1.991], [5.339, 4.448, 3.768], [5.454, 0.157, 7.456], [9.818, 8.275, 7.171], [6.875, 9.168, 3.557], [4.494, 2.744, 7.749], [7.085, 6.787, 8.283], [9.692, 2.728, 2.86], [10.239, 7.26, 0.668], [1.052, 9.61, 0.872], [3.396, 0.506, 8.941], [1.818, 9.838, 7.928], [1.514, 5.407, 9.971], [4.173, 4.444, 9.83]], "Si": [[8.177, 7.034, 9.429], [0.006, 10.613, 1.68], [10.321, 9.866, 4.686], [4.104, 0.864, 4.816], [4.196, 1.164, 7.696], [10.554, 4.122, 3.084], [9.408, 1.135, 6.828], [3.423, 6.869, 6.658], [4.044, 7.123, 1.942]]}}, "run_times": ["melt and quench on the learned potential PET-MAD-S 1.6 (with VASP's single points, to correct its pressure), 6 runs (100 to 103 atoms): 5,760 to 5,986 s each on 4 vCPUs (AMD EPYC).", "r²SCAN+rVV10 relaxation in VASP, 6 runs (100 to 103 atoms): 200 to 579 s each on 16 vCPUs (AMD EPYC, Intel Xeon).", "r²SCAN response to a field in VASP, 4 runs (100 to 103 atoms): 653 to 1,139 s each on 16 vCPUs (AMD EPYC).", "r²SCAN+rVV10 force constants in VASP, 4 runs (100 to 103 atoms): 442 to 637 s each on 16 vCPUs (AMD EPYC).", "r²SCAN+rVV10 elastic constants in VASP, 6 runs (100 to 103 atoms): 553 to 1,034 s each on 16 vCPUs (AMD EPYC, Intel Xeon).", "HSE06 levels in VASP, 4 runs (100 to 103 atoms): 112 to 121 s each on 16 vCPUs (AMD EPYC, Intel Xeon).", "r²SCAN optical spectrum in VASP, 4 runs (100 to 103 atoms): 428 to 472 s each on 16 vCPUs (AMD EPYC, Intel Xeon)."]}